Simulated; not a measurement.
{"formula": "NaTlIBr", "space_group": "R3m", "property": "band gap", "method": {"name": "HSE06, without phonons or spin–orbit coupling, but for the values that name the coupling", "program": "dft", "known_error": "In our tests on ten halides of Tl or Pb, HSE06 without spin–orbit coupling missed the measured gap by 0.3 eV on average, either way."}, "notes": ["The change that spin–orbit coupling makes to the gap is from HSE06 made self-consistent with it.", "In our tests on five halides of Tl or Pb, HSE06's gap with the coupling was 0.4 to 1.0 eV narrower than the measured one.", "Coordinates of k are in the reciprocal axes of the conventional cell."], "values": {"band_gap_eV": 3.38, "gap_type": "indirect", "valence_top_at": "zone-boundary point k = (0, 0, 1.5)", "conduction_bottom_at": "zone-boundary point k = (0.5, 0, 0.5)", "least_direct_gap_eV": 3.86, "least_direct_gap_at": "zone-boundary point k = (0, 0, 1.5)", "band_gap_with_spin_orbit_eV": 2.99, "least_direct_gap_with_spin_orbit_eV": 3.53}, "structure": {"cell": {"a": 4.407, "c": 24.01}, "sites": [["Na", "3a", 0, 0, 0], ["Tl", "3a", 0, 0, 0.1569], ["I", "3a", 0, 0, 0.5856], ["Br", "3a", 0, 0, 0.3978]], "relaxed_in": "r²SCAN+rVV10", "starting_structure": "a calculated one from the Alexandria database"}, "ground_state": {"method": "r²SCAN+rVV10", "program": "dft", "energy_above_hull_meV_per_atom": 68, "band_gap_eV": 2.93, "band_gap_with_spin_orbit_eV": 2.51, "magnetic_order": "none"}, "run_times": {"this_property": ["HSE06 single point with band energies, 2 runs (4 atoms): 11 s (32 k-points, bands at 2 k-points) and 17 s (75 k-points, bands at 6 k-points) on 16 vCPUs (Intel Xeon).", "HSE06+SOC single point with band energies (4 atoms, 32 k-points, bands at 2 k-points): 95 s on 16 vCPUs (Intel Xeon).", "Together these used 33 vCPU-minutes."]}}